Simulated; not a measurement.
{"material": "amorphous Si₅₈B₄₂ oxynitride with 36% N", "nominal_atomic_percent": {"B": 16.69, "N": 21.7, "O": 38.57, "Si": 23.04}, "how_its_cells_were_made": "The learned potential PET-MAD-S 1.6 cooled 6 melts of about 99 atoms (starting temperature 3700 to 4300 K) at 100 to 120 K/ps, with its pressure corrected to DFT's, to 45% of their starting temperature, and then to 300 K in a few ps. VASP, in r²SCAN+rVV10 without spin, then relaxed each glass's atoms and volume at 0 K. Springs kept the hot anions from pairing. So fast a quench leaves more disorder than a real glass has, and the composition may really crystallise or unmix.", "cell": "Number 3 of 6. One cell's values scatter about the glass's.", "atoms_in_the_cell": {"B": 17, "N": 21, "O": 38, "Si": 22}, "structure": {"method": "A learned potential's quench, last relaxed in r²SCAN+rVV10 by our DFT code.", "cubic_cell_side_angstrom": 10.765, "positions_angstrom": {"B": [[5.66, 4.64, 1.11], [10.02, 4.1, 9.9], [10.05, 1.77, 1.9], [8.81, 3.28, 3.17], [5.21, 6.69, 7.16], [8.17, 10.29, 10.55], [7.71, 5.04, 10.37], [1.45, 5.87, 2.32], [5.28, 10.46, 5.01], [3.03, 2.9, 9.53], [3.18, 1.81, 7.31], [7.82, 5.15, 2.0], [9.01, 8.34, 10.27], [10.32, 2.96, 7.82], [0.54, 7.35, 9.99], [3.23, 0.58, 9.76], [8.15, 3.13, 8.76]], "N": [[2.72, 6.57, 2.27], [9.08, 2.27, 8.08], [2.37, 1.05, 6.4], [0.74, 0.29, 4.78], [6.27, 4.59, 10.6], [5.35, 5.23, 7.1], [0.06, 3.97, 8.67], [9.78, 6.87, 4.86], [2.67, 9.38, 2.08], [0.24, 6.47, 2.73], [2.96, 1.64, 8.8], [2.43, 5.06, 7.4], [6.18, 9.29, 5.13], [8.59, 4.67, 6.33], [8.7, 4.72, 3.09], [1.78, 4.44, 2.17], [0.05, 2.62, 6.48], [2.43, 0.31, 0.25], [6.8, 3.29, 8.14], [6.43, 4.86, 2.31], [8.61, 3.85, 9.88]], "O": [[0.44, 2.17, 1.3], [10.34, 9.05, 3.32], [4.53, 7.36, 6.17], [5.85, 7.46, 8.1], [1.26, 6.36, 9.46], [4.12, 3.77, 9.11], [1.25, 8.48, 10.46], [9.03, 9.36, 0.41], [8.23, 5.64, 0.82], [7.85, 10.66, 7.07], [4.31, 4.41, 1.2], [9.97, 7.39, 10.06], [6.91, 10.51, 0.26], [1.76, 8.06, 4.32], [3.93, 10.46, 4.79], [8.7, 0.22, 9.52], [2.28, 3.23, 10.57], [8.21, 7.28, 7.04], [8.99, 2.63, 4.38], [7.74, 5.9, 9.2], [6.38, 3.92, 5.1], [7.92, 8.43, 9.43], [2.73, 1.14, 3.17], [5.71, 2.03, 10.3], [6.12, 0.79, 5.2], [10.04, 0.54, 2.42], [0.0, 4.44, 4.64], [4.79, 0.55, 1.53], [3.96, 2.82, 6.81], [8.94, 2.57, 2.0], [4.24, 4.83, 3.78], [4.42, 8.07, 3.64], [10.7, 4.49, 0.27], [4.44, 10.66, 9.76], [10.68, 6.25, 7.28], [10.5, 0.14, 7.43], [8.74, 10.59, 4.66], [6.31, 6.48, 4.48]], "Si": [[1.94, 9.52, 0.6], [5.88, 4.97, 3.95], [9.01, 0.59, 7.99], [3.87, 4.37, 7.38], [10.14, 10.55, 3.84], [5.54, 0.53, 0.06], [6.83, 4.27, 6.67], [9.74, 3.54, 5.53], [5.42, 7.79, 4.87], [5.76, 3.45, 9.5], [9.32, 6.28, 6.42], [7.38, 10.49, 5.53], [1.11, 3.59, 0.89], [2.91, 8.0, 3.15], [2.5, 0.55, 4.74], [1.01, 5.36, 8.13], [9.98, 5.55, 3.75], [0.63, 1.02, 6.35], [3.24, 0.29, 1.89], [7.41, 7.24, 8.47], [3.4, 4.98, 2.39], [0.19, 7.72, 3.94]]}}, "density": {"method": "The volume that VASP's r²SCAN+rVV10 gave after the learned potential's quench.", "known_error": "It was 4% from the measured density (root mean square) in 45 oxide glasses and dense films.", "g_per_cm3": 2.27}, "thermal_conductivity": {"method": "Calculated by the harmonic theory of Allen and Feldman, in r²SCAN+rVV10 without spin, by our plane-wave PAW DFT code. That relaxed the cell's atoms again at its volume, to 0.003 eV/Å, and found its force constants by perturbation theory, at 500 eV and Γ. They were interpolated to 4×4×4 wavevectors, with the long-ranged forces of the Born charges. A mode's diffusivity sums its couplings to the others by the heat flux, and we gave that sum's delta function a Gaussian's standard deviation of 2 meV, which is four spacings of the lower half of the modes. The modes have Bose–Einstein statistics, and the structure is frozen at every temperature. Anharmonicity, the long free paths of sound waves, any electrons' heat and a film's interfaces are left out.", "known_error": "It usually reads low, and it failed its check on films. For about 55 bulk oxide glasses at room temperature, it gave a median 0.8 of the measured value, and 0.65 to 1.1 for eight in ten. About a quarter of those were measured as diffusivities, which we multiplied by our own heat capacities. For 19 oxide and nitride films the median was 0.8 too, but that range was 0.5 to 1.6, and it predicted the changes between one laboratory's films no better than assuming none. In–Zn and In–Ga–Zn oxides read 0.45 to 0.75, and no oxide of Hf or Zr could be checked. Other temperatures are nearly unchecked, and the cold values can be much lower still, as Si₃N₄'s was at 100 K.", "at_300_k_w_per_m_k": 0.855, "along_x_y_and_z_at_300_k_w_per_m_k": [1.0, 0.75, 0.815], "by_temperature_w_per_m_k": {"100 K": 0.37, "150 K": 0.543, "200 K": 0.675, "250 K": 0.776, "300 K": 0.855, "400 K": 0.97, "500 K": 1.05, "600 K": 1.1}}, "dielectric_response": {"method": "Perturbation theory in r²SCAN+rVV10 by our DFT code, on a shifted 2×2×2 mesh, with the ions' part from the harmonic modes at Γ. One soft mode can dominate that part in a cell.", "known_error": "These weren't themselves checked against measurements. In 356 oxide cells both constants were a median 2% above those of a method in VASP, whose static constant erred by about 25% against measured oxides. That one was 1.6 to 1.8 times too high for five of nine films with much La or Zr, and only 0.4 to 0.6 of the four highest measured constants, those of Nb₂O₅, SrTa₂O₆, LaLuO₃ and a bismuth borate.", "electronic_dielectric_constant": 2.64, "static_dielectric_constant": 4.6, "mean_born_charges_e": {"B": 2.12, "N": -1.97, "O": -1.7, "Si": 3.18}}, "run_times": ["r²SCAN+rVV10 relaxation, perturbation theory with a field and Allen–Feldman sums in our DFT code (98 atoms): 353 s on 16 vCPUs (AMD EPYC)."]}